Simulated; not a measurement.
{"formula": "Li2BaGeSeS3", "space_group": "Cm", "property": "band gap", "method": {"name": "HSE06, without phonons or spin–orbit coupling, but for the values that name the coupling", "program": "dft", "known_error": "In our tests on 150 semiconductors to which it gave 1 to 4 eV, HSE06 missed the measured gap by 0.3 eV on average, and was up to about 1 eV too narrow in ionic ones."}, "notes": ["Coordinates of k are in the reciprocal axes of the conventional cell."], "values": {"band_gap_eV": 2.96, "gap_type": "direct", "valence_top_at": "zone-boundary point k = (1, 0, −0.5)", "conduction_bottom_at": "zone-boundary point k = (1, 0, −0.5)", "least_direct_gap_eV": 2.96, "band_gap_with_spin_orbit_eV": 2.96}, "structure": {"cell": {"a": 8.225, "b": 9.451, "c": 6.297, "beta": 130.05}, "sites": [["Li", "4b", 0, 0.2416, 0], ["Ba", "2a", 0.4967, 0, 0.5089], ["Ge", "2a", 0.9794, 0, 0.4854], ["Se", "2a", 0.3403, 0, 0.8867], ["S", "2a", 0.9565, 0, 0.1139], ["S", "4b", 0.3264, 0.3085, 0.492]], "relaxed_in": "r²SCAN", "starting_structure": "a calculated one from the Open Quantum Materials Database"}, "ground_state": {"method": "r²SCAN", "program": "dft", "energy_above_hull_meV_per_atom": 4, "band_gap_eV": 2.33, "magnetic_order": "none"}, "notes_on_the_results": {"notes": ["Spin–orbit coupling doesn't change the gap in r²SCAN on this structure, and so is taken not to change HSE06's."]}, "run_times": {"this_property": ["HSE06 single point with band energies (8 atoms, 60 k-points, bands at 4 k-points): 15 s on 16 vCPUs (Intel Xeon).", "r²SCAN+SOC single point with band energies (8 atoms, 60 k-points, with a search for the band edges over many further k-points): 47 s on 16 vCPUs (Intel Xeon).", "Together these used 17 vCPU-minutes.", "Of these, the runs added for a study of the band edges with spin–orbit coupling (methods run: r²SCAN+SOC) used 13 vCPU-minutes.", "A calculation may also rest on runs that weren't added for it."]}}